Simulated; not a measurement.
{"formula": "CuAl0.5Rh0.5O2", "space_group": "R-3m", "property": "random alloy", "of": {"alloy": "CuAl1-xRhxO2", "x": 0.5}, "method": {"name": "r²SCAN on a special quasirandom cell of 120 atoms, at 0 K and without the entropy of mixing; the gap is HSE06's without spin–orbit coupling, self-consistent on one k-point, plus what a dense mesh adds in the end members, and with degenerate band edges averaged", "program": "The DFT code, and icet 4.0 for the arrangement"}, "notes": ["The distances are means over each shared site's 6 nearest atoms.", "The formation energy is relative to fcc Cu, fcc Al, fcc Rh and O₂ molecules.", "r²SCAN binds monovalent Cu in oxides too weakly against divalent Cu and the metal, by about 0.1 eV for each Cu atom in our test against measurement. So it makes Cu₂O unstable against CuO and Cu, though the real one is stable.", "Coordinates of k are in the reciprocal axes of the conventional cell."], "caution": "Some of these results are doubtful; see the notes after them.", "structure": {"cell": {"a": 2.963, "c": 17.002}, "sites": [["Cu", "3a", 0, 0, 0], [{"Al": 0.5, "Rh": 0.5}, "3b", 0, 0, 0.5], ["O", "6c", 0, 0, 0.1082]], "relaxed_in": "r²SCAN", "starting_structure": "one between the relaxed CuAlO2 and CuRhO2, both begun in the structure of CuAlO2, which is a calculated one from the Materials Project"}, "values": {"band_gap_eV": 2.86, "band_gap_with_spin_orbit_eV": 2.86, "gap_type": null, "bowing_at_this_x_eV": null, "end_members_gaps_in_this_structure_eV": {"CuAlO2": 3.49, "CuRhO2": 2.25}, "mixing_energy_meV_per_atom": 3.1, "interaction_parameter_eV_per_shared_site": 0.05, "formation_energy_eV_per_atom": -1.541, "density_g_per_cm3": 6.18, "volume_Å3_per_atom": 10.77, "volume_above_vegards_law_percent": 0.0, "mean_nearest_neighbour_distances_Å": {"Al–O": 1.92, "Rh–O": 2.04}}, "ground_state": {"method": "r²SCAN", "program": "dft", "energy_above_hull_meV_per_atom": 3}, "notes_on_the_results": {"notes": ["The conduction bottom has only 33% of its weight near k = (0, 0.32, 0.95), unlike an end member's, so the gap counts as neither direct nor indirect. It may be narrower in a larger cell.", "The bowing has no value, since a band edge is unlike the end members'. Taken as they stand, the gaps would give 2.60 eV.", "That figure is of the gap from zone-boundary point k = (0, 0.5, 1) to near k = (0, 0.32, 0.95), which is 4.59 eV in CuAlO2 and 2.43 in CuRhO2.", "The structure is the supercell's average, in CuAlO2's symmetry, and the atoms lie up to 0.19 Å from its sites. A learned potential took the relaxation's first steps, and DFT finished it."], "on_the_method": {"known_error": "In our tests on 13 compounds of Ru, Rh or Os without moments, to which it gave under 2.3 eV, HSE06's gap was always wider than the measured one, by 0.35 eV on average."}}, "run_times": {"this_property": ["r²SCAN single point, 9 runs: from 3 s (4 atoms, 200 k-points, light settings) to 9 s (4 atoms, 240 k-points) on 4 vCPUs, summing to 53 s.", "r²SCAN relaxation, 2 runs (4 atoms, 256 k-points): 5 s (6 steps) and 7 s (4 steps) on 4 vCPUs.", "r²SCAN relaxation (120 atoms, 2×2×2 k-mesh, 4 steps): 91 s on 16 vCPUs (AMD EPYC).", "r²SCAN single point with band energies, 7 runs (4 atoms): from 4 s (256 k-points, bands at 35 k-points) to 7 s (30 k-points, bands at 9 k-points) on 4 vCPUs, summing to 38 s.", "r²SCAN single point with band energies (120 atoms, 1 k-point, bands at 31 k-points): 3.5 min on 16 vCPUs (Intel Xeon).", "The learned potential PET-MAD, first guess at the structure, which DFT may not use (4 atoms): 16 s on 4 vCPUs (AMD EPYC).", "The learned potential PET-MAD, relaxations of the shaken end members, with the choice of their supercell (120 atoms): 65 s on 4 vCPUs (AMD EPYC).", "HSE06 single point with band energies, 4 runs (4 atoms, bands at 9 k-points): from 8 s (30 k-points) to 12 s (432 k-points) on 16 vCPUs (AMD EPYC), summing to 42 s.", "icet and the learned potential PET-MAD, search for a special quasirandom structure, and its relaxation to start DFT from (120 atoms): 52 s on 4 vCPUs (AMD EPYC).", "r²SCAN+SOC single point with band energies, 2 runs (4 atoms, 30 k-points, bands at 9 k-points): 4 to 7 s each on 4 vCPUs (AMD EPYC).", "HSE06 single point with unfolded bands (120 atoms, 1 k-point, bands at 8 k-points): 1.8 h on 16 vCPUs (AMD EPYC).", "Together these used 30 vCPU-hours.", "Its runs, timed or not, include those on its pure end members."]}}